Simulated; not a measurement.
{"formula": "CoSF", "space_group": "P2/m", "property": "refractive index and optical absorption", "method": {"name": "r²SCAN by independent particles, moved to HSE06's gap, without excitons, local fields, phonons or spin–orbit coupling", "program": "dft", "known_error": "We have no test on magnets, and in our tests on 54 other crystals with direct gaps over 1.2 eV, it missed the refractive index measured below the gap by 3% on average."}, "notes": ["The onsets share the error of HSE06's gap. In our tests on 44 magnetic insulators of 3d metals, HSE06 missed the measured gap, mostly an edge of absorption, by 0.7 eV on average, and was usually too wide.", "The remaining notes are on the crystal's structure and ground state.", "r²SCAN can choose the wrong magnetic order, or give one to a crystal that really has none."], "caution": "Some of these results are doubtful; see the notes after them.", "values": {"refractive_index_at_long_wavelengths": 2.54, "electronic_permittivity": 6.46, "refractive_index_at_589_nm": 2.83, "refractive_index_at_589_nm_by_polarisation": {"at 18° from c": 2.38, "along b": 2.84, "at 11° from a": 3.2}, "birefringence_at_long_wavelengths": 0.561, "birefringence_at_589_nm": 0.822, "abbe_number": null, "onset_of_direct_absorption_at_1_per_μm_eV": 2.42, "onset_above_band_gap_eV": 0.16, "onset_of_direct_absorption_at_10_per_μm_eV": 2.71, "direct_absorption_at_589_nm_per_μm": 0, "efficiency_of_an_ideal_solar_cell_0.5_μm_thick_by_direct_absorption_percent": 12.8}, "structure": {"cell": {"a": 4.422, "b": 3.245, "c": 5.65, "beta": 96.63}, "sites": [["Co", "1a", 0, 0, 0], ["Co", "1h", 0.5, 0.5, 0.5], ["S", "2m", 0.2066, 0, 0.6168], ["F", "2n", 0.2482, 0.5, 0.138]], "relaxed_in": "r²SCAN", "starting_structure": "a calculated one from the Open Quantum Materials Database"}, "ground_state": {"method": "r²SCAN", "program": "dft", "energy_above_hull_meV_per_atom": 137, "magnetic_order": "antiferromagnetic"}, "notes_on_the_results": {"notes": ["Every transition is moved up by 1.46 eV, which makes the least direct gap 2.41 eV, as in HSE06. The band gap in HSE06 is 2.26 eV, and without phonons nothing is absorbed between the two.", "The transition across r²SCAN's least direct gap is weak: its Kane energy 2|p|²/m is 0.10 eV, as a mean over polarisations. No transition at that point up to 3.0 eV higher has a mean Kane energy of 1 eV.", "Some polarisation reaches 1 per μm at 2.41 eV, and at 2.67 eV all of them do, a spread of 0.26 eV. The first polarisation lies at 28° from a and the last at 26° from c, 82° apart.", "Up to 9 eV, the mean ε₂, smoothed, has a peak of 7.1 at 4.5 eV.", "The mean index rises by 0.4260 from 656 to 486 nm, for an Abbe number of 4.3, which doesn't count, since the crystal absorbs at or near those wavelengths.", "Sunlight (AM1.5G) offers 9.6 mA/cm² above the band gap of 2.26 eV, of which a film 500 nm thick on a mirror, with no reflection at its front, absorbs 7.1 by direct transitions. With only the radiative loss of a perfect absorber with that gap, a film's efficiency would be 12.8%. That is as uncertain as the absorption near the edge.", "The shift exceeds the gap that it corrects, so the strength of the absorption near the edge is uncertain. Where that absorption is strong, the index is uncertain too, even at long wavelengths. In a magnet one shift for all transitions is crude, and those within an ion's own shell, which colour many such crystals, are missing.", "The remaining notes are on the crystal's structure and ground state.", "Without a U, the gap in r²SCAN of a compound with moments on an open d shell can be several times too narrow."]}, "run_times": {"this_property": ["HSE06 single point with band energies (12 atoms, 48 k-points, bands at 7 k-points, spin-polarised): 45 s on 16 vCPUs (AMD EPYC).", "r²SCAN single point with independent-particle optics, 2 runs (12 atoms, 240 k-points, spin-polarised): 23 s (1 k-point for the optics, 36 empty bands) and 3.7 min (56 empty bands) on 16 vCPUs (AMD EPYC).", "Together these used 78 vCPU-minutes."]}}